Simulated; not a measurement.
{"formula": "Sr3Ge2O7", "space_group": "I4/mmm", "property": "electronic permittivity and Born charges", "method": {"name": "HSE06 perturbation theory, with the ions held, on the structure from r²SCAN", "program": "dft", "known_error": "In our tests of HSE06 on 19 crystals without moments, the electronic permittivity was typically 2% from the measured one, and at worst 35% too low."}, "notes": ["The indices and the reflectance, at normal incidence, hold well below the gap and above the vibrations, and the polarisability is by Clausius and Mossotti's relation. A single permittivity is a mean over directions, and the single index and the reflectance follow from the mean electronic permittivity. The principal indices are listed lowest first, and the birefringence is their spread.", "Tensors have x along a and y in the plane of a and b, and a Born tensor is that of the atom at its site's listed position, with a row for each direction of the field. An element's sites are numbered in the structure's order.", "The structure's stability wasn't tested in HSE06.", "The remaining notes are on the crystal's structure and ground state.", "The gap in r²SCAN is typically 20 to 30% too narrow, by our tests."], "structure": {"cell": {"a": 3.823, "c": 19.938}, "sites": [["Sr", "2a", 0, 0, 0], ["Sr", "4e", 0, 0, 0.1838], ["Ge", "4e", 0, 0, 0.404], ["O", "2b", 0, 0, 0.5], ["O", "4e", 0, 0, 0.3094], ["O", "8g", 0, 0.5, 0.0947]], "relaxed_in": "r²SCAN", "starting_structure": "a calculated one from the Open Quantum Materials Database"}, "values": {"electronic_permittivity": 3.73, "refractive_index": 1.93, "principal_refractive_indices": [1.925, 1.934, 1.934], "birefringence": 0.009, "reflectance_below_the_gap": 0.101, "electronic_polarisability_Å3_per_formula_unit": 16.6, "electronic_permittivity_tensor": [[3.74, 0, 0], [0, 3.74, 0], [0, 0, 3.71]], "born_charges_e": [{"site": "Sr1", "mean": 2.53, "tensor": [[2.59, 0, 0], [0, 2.59, 0], [0, 0, 2.41]]}, {"site": "Sr2", "mean": 2.5, "tensor": [[2.42, 0, 0], [0, 2.42, 0], [0, 0, 2.67]]}, {"site": "Ge", "mean": 4.36, "tensor": [[4.56, 0, 0], [0, 4.56, 0], [0, 0, 3.96]]}, {"site": "O1", "mean": -2.3, "tensor": [[-1.79, 0, 0], [0, -1.79, 0], [0, 0, -3.33]]}, {"site": "O2", "mean": -2.26, "tensor": [[-2.0, 0, 0], [0, -2.0, 0], [0, 0, -2.78]]}, {"site": "O3", "mean": -2.36, "tensor": [[-3.51, 0, 0], [0, -1.87, 0], [0, 0, -1.7]]}]}, "ground_state": {"method": "r²SCAN", "program": "dft", "energy_above_hull_meV_per_atom": 76, "magnetic_order": "none"}, "run_times": {"this_property": ["HSE06 single point (12 atoms, 49 k-points): 12 s on 16 vCPUs (AMD EPYC).", "HSE06 DFPT permittivity and Born charges with their ground state (12 atoms, 49 k-points): 4.9 min on 16 vCPUs (AMD EPYC).", "Together these used 82 vCPU-minutes."]}}